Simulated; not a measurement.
{"formula": "MoMnPt14", "space_group": "P4/mmm", "property": "relaxed structure and formation energy", "method": {"name": "r²SCAN", "program": "our DFT code", "known_error": "On magnetic metals in our tests, it missed measured formation enthalpies by 0.08 eV per atom and volumes by 2% on average. Its competing phases and elements may have used any of our builds. Put on one zero, their energies agreed within 0.13 meV per atom in nine of ten, but about one magnetic run in fifty ended in another state."}, "notes": ["A learned potential took the relaxation's first steps, and DFT finished it. No distortion of lower symmetry was looked for, except any that an order of spins or orbitals brings, so the crystal may be unstable against one.", "The values with spin–orbit coupling rest on a further run, with no atom moved and the spins started along c. All the others leave it out. In our tests on six compounds, our DFT code and VASP differed by 0.01 eV per atom on average in the coupling's effect on the formation energy.", "The hull is built from a list of measured and predicted phases of these elements, in the same method. Most of those were relaxed by a learned potential and then loosely by DFT, which in a few left the potential's cell as it was.", "In our tests the cohesive energies of 22 transition metals missed by 0.4 eV per atom on average, and a compound carries its elements' errors in proportion.", "The states at the Fermi level are averaged over about 0.1 eV.", "A label such as Pt1 counts that element's sites, in the structure's order.", "The formation energy is relative to bcc Mo, antiferromagnetic δ-Mn (lower in r²SCAN than its usual form) and fcc Pt.", "Our list of phases has no other structure of this formula, so none was compared.", "r²SCAN can give a metal moments that are too large, or that the real one lacks, and can choose the wrong order."], "values": {"formation_energy_eV_per_atom": -0.226, "energy_above_hull_meV_per_atom": 18, "cohesive_energy_eV_per_atom": 5.75, "band_gap_eV": 0.0, "states_at_fermi_level_per_eV_per_atom": 1.06, "unenhanced_sommerfeld_coefficient_mJ_per_K2_per_mol_of_atoms": 2.5, "density_g_per_cm3": 19.7, "volume_Å3_per_atom": 15.18, "magnetic_order": "antiferromagnetic", "kind_of_order_is_decided_in_this_method": true, "net_moment_μB_per_formula_unit": 0.0, "formation_energy_with_spin_orbit_eV_per_atom": -0.214, "band_gap_with_spin_orbit_eV": 0.0, "states_at_fermi_level_with_spin_orbit_per_eV_per_atom": 1.05, "dimensions_of_bonding": 3, "is_polar": false, "nearest_neighbours_Å": {"Mo–Pt": 2.74, "Pt–Pt": 2.74, "Mn–Pt": 2.75}, "neighbours": {"Mo": "12 Pt (8 at 2.74 and 4 at 2.77 Å) [cuboctahedron]", "Mn": "12 Pt (8 at 2.75 and 4 at 2.77 Å) [cuboctahedron]", "Pt1, Pt2 and Pt3": "12 Pt at 2.77 to 2.83 Å [cuboctahedron]", "Pt4": "8 Pt at 2.74 Å, 2 Mo at 2.77 Å and 2 Mn at 2.77 Å [cuboctahedron]", "Pt5": "1 Mo at 2.74 Å, 10 Pt at 2.74 to 2.83 Å and 1 Mn at 2.75 Å [cuboctahedron]"}, "shortest_distances_of_other_pairs_Å": {"Mo–Mn": 3.92}, "lowest_mixture_of_other_formulas": [{"formula": "MoPt8", "space_group": "I4/mmm", "share_of_atoms": 0.482, "formation_energy_eV_per_atom": -0.194, "structure_is_from": "Alexandria"}, {"formula": "MnPt5", "space_group": "Cmmm", "share_of_atoms": 0.375, "formation_energy_eV_per_atom": -0.357, "structure_is_from": "Alexandria"}, {"formula": "MoPt15", "space_group": "P4/mmm", "share_of_atoms": 0.143, "formation_energy_eV_per_atom": -0.121, "structure_is_from": "our own calculations"}], "energy_above_that_mixture_meV_per_atom": 18}, "structure": {"cell": {"a": 5.539, "c": 7.916}, "sites": [["Mo", "1a", 0, 0, 0], ["Mn", "1c", 0.5, 0.5, 0], ["Pt", "1b", 0, 0, 0.5], ["Pt", "1d", 0.5, 0.5, 0.5], ["Pt", "2e", 0, 0.5, 0.5], ["Pt", "2f", 0, 0.5, 0], ["Pt", "8r", 0.2486, 0.2486, 0.2429]], "relaxed_in": "r²SCAN", "before_relaxation": {"source": "a calculated one from the Alexandria database", "space_group": "P4/mmm", "cell": {"a": 5.614, "c": 7.865}, "sites": [["Mo", "1a", 0, 0, 0], ["Mn", "1c", 0.5, 0.5, 0], ["Pt", "1b", 0, 0, 0.5], ["Pt", "1d", 0.5, 0.5, 0.5], ["Pt", "2e", 0, 0.5, 0.5], ["Pt", "2f", 0, 0.5, 0], ["Pt", "8r", 0.2493, 0.2493, 0.243]]}}, "run_times": {"relaxation_and_ground_state": ["The learned potential PET-OMat, first guess at the structure, which DFT may not use (16 atoms): 10 s on 4 vCPUs (AMD EPYC).", "Our DFT code, r²SCAN single point, 2 runs (16 atoms, spin-polarised): 34 s (36 k-points) and 48 s (192 k-points, light settings) on 4 vCPUs (Intel Xeon).", "Our DFT code, r²SCAN single point, 11 runs (spin-polarised): from 6 s (16 atoms, 200 k-points, light settings) to 1.8 min (32 atoms, 432 k-points) on 16 vCPUs, summing to 4.9 min.", "Our DFT code, r²SCAN relaxation, 3 runs (spin-polarised): from 16 s (16 atoms, 150 k-points, 5 steps) to 91 s (32 atoms, 432 k-points, 4 steps) on 16 vCPUs (AMD EPYC), summing to 2.4 min.", "Our DFT code, r²SCAN single point with band energies (32 atoms, 432 k-points, bands at 58 k-points, spin-polarised): 3.9 min on 16 vCPUs (Intel Xeon).", "Our DFT code, r²SCAN single point with density of states (32 atoms, 54 k-points, 432-point k-mesh for the density of states, spin-polarised): 87 s on 16 vCPUs (Intel Xeon).", "Our DFT code, r²SCAN+SOC single point with density of states (32 atoms, 54 k-points, 432-point k-mesh for the density of states): 2.0 min on 16 vCPUs (AMD EPYC).", "Together these used 4.0 vCPU-hours."]}}